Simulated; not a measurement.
{"formula": "CsRbNiH6", "space_group": "P3m1", "property": "refractive index and optical absorption", "method": {"name": "r²SCAN+rVV10 by independent particles, moved to HSE06's gap, without excitons, local fields, phonons or spin–orbit coupling", "program": "dft", "known_error": "In our tests on 54 crystals with direct gaps over 1.2 eV, it missed the refractive index measured below the gap by 3% on average, while Abbe numbers were about a quarter too high, and absorption near the edge was often only half the measured."}, "notes": ["The onsets share the error of HSE06's gap. In our tests on eight compounds of Cr, Fe, Co or Ni without moments, HSE06's gap was always wider than the measured one, by 0.5 to 2.3 eV, about as much as it lay above plain r²SCAN's.", "The remaining notes are on the crystal's structure and ground state.", "The gap in r²SCAN+rVV10 is typically 20 to 30% too narrow, by our tests."], "caution": "The crystal's structure or ground state is in some doubt; see the notes after the results.", "values": {"refractive_index_at_long_wavelengths": 1.81, "electronic_permittivity": 3.29, "refractive_index_at_589_nm": 1.87, "refractive_index_at_589_nm_by_polarisation": {"across c": 1.89, "along c": 1.84}, "birefringence_at_long_wavelengths": 0.037, "birefringence_at_589_nm": 0.045, "abbe_number": 19, "onset_of_direct_absorption_at_1_per_μm_eV": 4.28, "onset_above_band_gap_eV": 0.06, "onset_of_direct_absorption_at_10_per_μm_eV": 4.54, "direct_absorption_at_589_nm_per_μm": 0, "efficiency_of_an_ideal_solar_cell_0.5_μm_thick_by_direct_absorption_percent": 0.0}, "structure": {"cell": {"a": 5.662, "c": 5.024}, "sites": [["Cs", "1a", 0, 0, 0], ["Rb", "1b", "1/3", "2/3", 0.4124], ["Ni", "1c", "2/3", "1/3", 0.6607], ["H", "3d", 0.542, 0.458, 0.8335], ["H", "3d", 0.7924, 0.2076, 0.4899]], "relaxed_in": "r²SCAN+rVV10", "starting_structure": "a calculated one from the Alexandria database"}, "ground_state": {"method": "r²SCAN+rVV10", "program": "dft", "energy_above_hull_meV_per_atom": 39, "magnetic_order": "none"}, "notes_on_the_results": {"notes": ["Every transition is moved up by 0.70 eV, which makes the least direct gap 4.27 eV, as in HSE06. The band gap in HSE06 is 4.21 eV, and without phonons nothing is absorbed between the two.", "The transition across r²SCAN+rVV10's least direct gap, at M, is weak: its Kane energy 2|p|²/m is 0.82 eV, as a mean over polarisations (1.2 across c and 0.06 along c). The first transition at that point whose mean Kane energy is 1 eV or more lies 0.99 eV higher.", "Some polarisation reaches 1 per μm at 4.27 eV, and at 4.64 eV all of them do, a spread of 0.37 eV. By axis, it is first reached at 4.27 eV across c and 4.64 eV along c.", "Up to 11 eV, the mean ε₂, smoothed by 0.1 eV, has peaks of 7.9 at 5.5 eV, 3.1 at 7.5 eV and 2.5 at 8.5 eV.", "The remaining notes are on the crystal's structure and ground state.", "The crystal's strongest bonds, judged by their lengths, formed layers before its relaxation, and now form a three-dimensional network."]}, "run_times": {"this_property": ["HSE06 single point (9 atoms, 48 k-points): 9 s on 16 vCPUs (Intel Xeon).", "r²SCAN+rVV10 single point with independent-particle optics (9 atoms, 150 k-points, 56 bands, k·p interpolation between the k-points): 25 s on 4 vCPUs (Intel Xeon).", "r²SCAN+rVV10 single point with independent-particle optics (9 atoms, 150 k-points, 1 k-point for the optics, 22 empty bands): 18 s on 4 vCPUs (Intel Xeon).", "Together these used 5.3 vCPU-minutes."]}}